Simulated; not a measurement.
{"formula": "Ti10FeAs5", "space_group": "I422", "property": "altermagnetism and spin splitting", "method": {"name": "r²SCAN", "program": "dft", "known_error": "Its classing of a given order agreed with a second analysis for all 137 antiferromagnets in our tests, so it is as sure as the calculated order and structure."}, "notes": ["The remaining notes are on the crystal's structure and ground state.", "r²SCAN puts the magnetic metals Cr, Fe and Co too low in energy beside many of their compounds, so one that has been made can seem unstable, most of all where that element is among its competing phases.", "r²SCAN can give a metal moments that are too large, or that the real one lacks, and can choose the wrong order."], "structure": {"cell": {"a": 9.901, "c": 5.034}, "sites": [["Ti", "4c", 0, 0.5, 0], ["Ti", "16k", 0.078, 0.2167, 0.2465], ["Fe", "2a", 0, 0, 0], ["As", "2b", 0, 0, 0.5], ["As", "8j", 0.1611, 0.6611, 0.25]], "relaxed_in": "r²SCAN", "starting_structure": "a calculated one, made by putting other elements into a structure from the Materials Project or the Crystallography Open Database and relaxing it with the learned potential PET-OMat"}, "values": {"is_altermagnet": false, "largest_spin_moment_within_a_sphere_μB": 1.94}, "ground_state": {"method": "r²SCAN", "program": "dft", "energy_above_hull_meV_per_atom": 36, "magnetic_order": "antiferromagnetic"}, "notes_on_the_results": {"notes": ["In the calculated order, spins are parallel out to 5.03 Å, and opposed in half of the Fe–Fe pairs at 7.44 Å and in all at 9.90 Å. The real crystal's pattern can be another.", "It isn't an altermagnet, since a translation takes one spin's atoms to the other's, which makes the two spins' bands the same at every k-point. None of the orders that were searched is one."]}}